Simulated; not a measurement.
{"formula": "Ag4SBr2", "space_group": "P2_1/m", "property": "effective masses", "method": {"name": "r²SCAN+rVV10 without spin–orbit coupling or phonons, as the bare bands' conductivity masses, averaged over each edge's carriers at 300 K", "program": "The DFT code and BoltzTraP2 26.3.1", "known_error": "In our tests against HSE06 with spin–orbit coupling, r²SCAN's mean masses were 8% off for the electrons of 12 semiconductors and 13% off for the holes of nine, which were mostly too light."}, "notes": ["The layers lie in the ab plane.", "By the lengths of its bonds it only just counts as layered, so the mass within its layers needn't be that of separate sheets.", "A carrier's mass is the harmonic mean over directions.", "The distance to the next band is the least at one k-point, among the states within 0.1 eV of the edge.", "Coordinates of k are in the reciprocal axes of the conventional cell.", "The remaining notes are on the crystal's structure and ground state.", "r²SCAN+rVV10 puts Cu's and Ag's filled d levels too high, so such a compound's gap is typically 0.6 to 1.1 eV too narrow, and can close."], "caution": "The crystal's structure or ground state is in some doubt; see the notes after the results.", "structure": {"cell": {"a": 5.768, "b": 6.327, "c": 9.367, "beta": 105.38}, "sites": [["Ag", "2e", -0.0698, 0.25, 0.1376], ["Ag", "2e", 0.4536, 0.25, 0.1941], ["Ag", "4f", 0.195, 0.4844, 0.3972], ["S", "2e", 0.8391, 0.25, 0.3772], ["Br", "2e", 0.1562, 0.25, 0.9356], ["Br", "2e", 0.5137, 0.25, 0.6802]], "relaxed_in": "r²SCAN+rVV10", "starting_structure": "a calculated one from the Alexandria database"}, "values": {"electron_mass_mₑ": 0.43, "electron_masses_by_direction_mₑ": {"along a": 0.33, "along b": 0.43, "normal to the ab plane": 0.6}, "electron_mass_within_layers_mₑ": 0.37, "electron_density_of_states_mass_mₑ": 0.43, "effective_density_of_conduction_states_at_300_K_per_cm3": 7.1e+18, "conduction_bottom_at": "Γ", "distance_to_the_next_conduction_band_eV": 0.69, "hole_mass_mₑ": 1.6, "hole_masses_by_direction_mₑ": {"along b": 0.81, "at 11° from a": 1.8, "at 11° from the normal to the ab plane": 6.7}, "hole_mass_within_layers_mₑ": 1.1, "hole_density_of_states_mass_mₑ": 2.4, "effective_density_of_valence_states_at_300_K_per_cm3": 9.6e+19, "valence_top_at": "zone-boundary point k = (0.5, 0, −0.5)", "distance_to_the_next_valence_band_eV": 0.0}, "ground_state": {"method": "r²SCAN+rVV10", "program": "dft", "energy_above_hull_meV_per_atom": 61, "magnetic_order": "none"}, "notes_on_the_results": {"notes": ["The remaining notes are on the crystal's structure and ground state.", "The crystal's relaxation moved far from the starting structure."]}, "run_times": {"this_property": ["r²SCAN+rVV10 single point with band energies, 6 runs (14 atoms, 72 k-points): from 12 s (bands at 173 k-points) to 40 s (bands at 288 k-points) on 16 vCPUs, summing to 2.1 min.", "BoltzTraP2, band interpolation and Boltzmann transport (14 atoms, 3 bands, 738 irreducible k-points): 22 s on 4 vCPUs (Intel Xeon).", "Together these used 36 vCPU-minutes."]}}